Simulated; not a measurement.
{"formula": "Ag3Sn2Ge3P6", "space_group": "I-43m", "property": "lattice thermal conductivity", "of": {"temperature_K": 600}, "method": {"name": "the phonons' Boltzmann equation with three-phonon, four-phonon and isotope scattering, and wave-like tunnelling between branches, on forces from r²SCAN", "program": "The DFT code, phono3py 4.13 and FourPhonon 1.3, with our own scripts for the force constants", "known_error": "In our test of r²SCAN near 300 K on 7 crystals with such strongly damped phonons, it was typically a factor of 1.4 from the measured value, and mostly too low."}, "notes": ["The conductivity is a mean over directions, for the perfect lattice as it is at 0 K, whether or not that survives to this temperature.", "The force constants were fitted to the forces in 46 randomly displaced supercells, with Born charges found by perturbation theory with r²SCAN.", "The strongest bonds set the cubic forces' share, which says little of a loosely held atom.", "The carriers' medians are weighted by the heat that each mode carries, and that of the free path needn't be the product of the other two. These medians follow whichever modes still carry the heat, so more scattering can raise them.", "Branches are counted from the lowest at each wavevector.", "The phonons' mesh has 125 wavevectors, and a listed mode's share of the heat is that of all its equivalent wavevectors together. The modes nearest Γ also stand for the longer waves that the mesh misses, so their shares, and those of the lowest frequencies, depend on the mesh. The four-phonon rates are sampled at random, so the lifetime and share of a mode that is scattered mostly that way can be far off.", "Tunnelling between branches is in the conductivity, and is left out of the shares of the heat and of the medians.", "The grains' walls are taken to scatter every phonon.", "Wavevectors q are in the reciprocal axes of the conventional cell.", "The values leave out spin–orbit coupling."], "caution": "Some of these results are doubtful; see the notes after them.", "values": {"conductivity_W_per_m_K": 0.62, "isotopically_pure_conductivity_W_per_m_K": 0.64, "conductivity_in_100_nm_grains_W_per_m_K": 0.56, "frequency_below_which_heat_is_carried_in_100_nm_grains_cm-1": {"50%": 36, "90%": 302}, "percent_of_heat_by_the_lowest_three_branches_in_100_nm_grains": 69, "lattice_thermal_diffusivity_mm2_per_s": 0.32, "isochoric_heat_capacity_MJ_per_m3_K": 1.93, "heat_carriers": {"median_free_path_nm": 7.7, "median_speed_km_per_s": 1.9, "median_lifetime_ps": 3.3, "percent_of_heat_capacity_that_carries_half_the_heat": 0.35}, "frequency_below_which_heat_is_carried_cm-1": {"50%": 34, "90%": 285}, "percent_of_heat_by_frequency_cm-1": {"0 to 50": 73, "50 to 100": 12, "100 to 150": 3, "150 to 200": 2, "200 to 250": 0, "250 to 300": 2, "300 to 350": 7, "over 350": 2}, "percent_of_heat_by_branch": {"1": 35, "2": 23, "3": 15, "4": 0, "5": 0, "6": 0, "7 to 84": 27}, "modes_that_carry_the_most_heat": [{"branch": 1, "at": "q = (1/5, 1/5, 0)", "equivalent_wavevectors": 12, "frequency_cm-1": 18, "speed_km_per_s": 2.0, "lifetime_ps": 18, "percent_of_heat": 22.9}, {"branch": 2, "at": "q = (1/5, 1/5, 0)", "equivalent_wavevectors": 12, "frequency_cm-1": 26, "speed_km_per_s": 2.6, "lifetime_ps": 7.3, "percent_of_heat": 15.4}, {"branch": 3, "at": "q = (1/5, 1/5, 0)", "equivalent_wavevectors": 12, "frequency_cm-1": 40, "speed_km_per_s": 3.6, "lifetime_ps": 3.3, "percent_of_heat": 13.9}, {"branch": 1, "at": "q = (2/5, 1/5, 1/5)", "equivalent_wavevectors": 24, "frequency_cm-1": 34, "speed_km_per_s": 1.9, "lifetime_ps": 3.6, "percent_of_heat": 6.0}, {"branch": 2, "at": "q = (2/5, 1/5, 1/5)", "equivalent_wavevectors": 24, "frequency_cm-1": 36, "speed_km_per_s": 1.7, "lifetime_ps": 3.0, "percent_of_heat": 4.3}, {"branch": 1, "at": "q = (2/5, 0, 0)", "equivalent_wavevectors": 6, "frequency_cm-1": 34, "speed_km_per_s": 2.1, "lifetime_ps": 3.4, "percent_of_heat": 1.9}, {"branch": 2, "at": "q = (2/5, 0, 0)", "equivalent_wavevectors": 6, "frequency_cm-1": 34, "speed_km_per_s": 2.1, "lifetime_ps": 3.4, "percent_of_heat": 1.9}, {"branch": 1, "at": "q = (2/5, 2/5, 0)", "equivalent_wavevectors": 12, "frequency_cm-1": 34, "speed_km_per_s": 1.5, "lifetime_ps": 3.9, "percent_of_heat": 1.8}], "heat_capacity_weighted_anharmonic_linewidth_percent_of_frequency": 6.5, "that_linewidth_without_four_phonon_scattering_percent": 3.8, "cubic_forces_at_classical_thermal_displacements_percent_of_harmonic": 24, "four_phonon_percent_of_heat_carrying_phonons_scattering": 23, "tunnelling_percent_of_conductivity": 39}, "structure": {"cell": {"a": 10.541}, "sites": [["Ag", "12e", 0.1941, 0, 0], ["Sn", "8c", 0.2064, 0.2064, 0.2064], ["Ge", "12d", 0.25, 0.5, 0], ["P", "24g", 0.1253, 0.1253, 0.6341]], "relaxed_in": "r²SCAN", "starting_structure": "a measured one from the Crystallography Open Database"}, "ground_state": {"method": "r²SCAN", "program": "dft", "energy_above_hull_meV_per_atom": 0, "magnetic_order": "none"}, "notes_on_the_results": {"notes": ["The conductivity would be 22% higher without four-phonon scattering, and unchanged in the relaxation-time approximation.", "Our own correction for the longest sound waves, which phono3py's mesh samples poorly, gives 14% of the conductivity.", "Tunnelling isn't calculated again for the mean values without four-phonon scattering, with one isotope of each element and in grains, but is held at 0.24 W/(m K).", "By the fitted force constants, the lowest optical mode at Γ is 47 cm⁻¹, with 93% of its kinetic energy on Ag; and the lowest mode of the waves that double the cell, at N, is 39 cm⁻¹, moving the atoms mostly across the wavevector, with 76% of its kinetic energy on Ag and 15% on Sn. Under 40 cm⁻¹ the fit can be off by tens of cm⁻¹, and can hide a weak instability.", "At 600 K its phonons are strongly damped. Heat then also shifts their frequencies, which is left out, and can change the value by a third or more.", "A separate calculation of its harmonic spectrum, by frozen waves, found no imaginary mode at its own wavevectors.", "The remaining notes are on the crystal's structure and ground state.", "The ground state's band edges weren't searched for again with spin–orbit coupling, so its gap with that may be too wide.", "In r²SCAN, a gap as narrow as this crystal's is often half the real one, or less."]}, "run_times": {"this_property": ["Drawing of randomly displaced supercells: 2 s on 4 vCPUs (AMD EPYC).", "r²SCAN single point, 50 runs: from 18 s (84 atoms, 4 k-points) to 2.5 min (140 atoms, 12 k-points) on 16 vCPUs (AMD EPYC), summing to 35 min.", "r²SCAN DFPT permittivity and Born charges with their ground state (28 atoms, 4×4×4 k-mesh, further k-points of its own for the field's response): 3.8 min on 16 vCPUs (AMD EPYC).", "phono3py and FourPhonon, phonon Boltzmann transport with three-phonon scattering and randomly sampled four-phonon processes, after a fit of force constants to given forces (28 atoms, 125 three-phonon q-points): 93 s on 16 vCPUs (AMD EPYC).", "Together these used 11 vCPU-hours."]}}